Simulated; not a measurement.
{"formula": "La4CuTe3", "space_group": "Cmmm", "property": "band gap", "method": {"name": "HSE06, without phonons or spin–orbit coupling", "program": "dft", "known_error": "In our tests HSE06 left no gap in two magnets that are measured to have one of about 1 eV or more."}, "notes": ["The calculation keeps the crystal's symmetry, so it could miss a gap that needs orbitals or charges to order, or atoms to pair."], "caution": "The crystal's structure or ground state is in some doubt; see the notes after the results.", "structure": {"cell": {"a": 9.204, "b": 12.812, "c": 4.405}, "sites": [["La", "4g", 0.2711, 0, 0], ["La", "4j", 0, 0.2566, 0.5], ["Cu", "2c", 0.5, 0, 0.5], ["Te", "2d", 0, 0, 0.5], ["Te", "4e", 0.25, 0.25, 0]], "relaxed_in": "r²SCAN+rVV10", "starting_structure": "a guess, made by putting other elements into a known structure and scaling its cell"}, "values": {"band_gap_eV": 0.0, "sizes_of_the_largest_moments_within_atomic_spheres_μB": {"Cu": 0.1}}, "ground_state": {"method": "r²SCAN+rVV10", "program": "dft", "energy_above_hull_meV_per_atom": 53, "band_gap_eV": 0.0, "band_gap_with_spin_orbit_eV": 0.0, "magnetic_order": "ferromagnetic", "kind_of_order_is_decided_in_this_method": false}, "notes_on_the_results": {"notes": ["Neither spin has a gap at the Fermi level in HSE06.", "The remaining notes are on the crystal's structure and ground state.", "The magnetic order is undecided, since the lowest states are too close to rank with confidence. DFT often gives a metal weak moments that the real one lacks, so this one's may not be real."]}, "run_times": {"this_property": ["HSE06 single point with band energies (8 atoms, 54 k-points, bands at 13 k-points, spin-polarised): 1.7 min on 16 vCPUs (AMD EPYC).", "PBEsol+U single point (8 atoms, 12 k-points, spin-polarised): 6 s on 4 vCPUs (AMD EPYC).", "HSE06 single point (8 atoms, 54 k-points, spin-polarised): 2.3 min on 16 vCPUs (AMD EPYC).", "Together these used 64 vCPU-minutes."]}}